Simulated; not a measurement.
{"formula": "Zr2CoNi3Si4", "space_group": "P-4m2", "property": "orbital make-up of the electronic states", "method": {"name": "r²SCAN, with Löwdin's projections of the states", "program": "our DFT code", "known_error": "In our tests on 61 crystals, our DFT code and VASP agreed within 0.05 eV on a centre and 1 point on a share nine times in ten, but another choice of orbitals often changes a share by 10 to 60% of itself, and typically moves a centre by 0.1 eV, or by 0.3 for an early metal's d and 0.7 for a metal's p."}, "notes": ["Our DFT code projects the states on free atoms' orbitals, made orthogonal by Löwdin's method, and our own script averages over energy, so counts and shares are approximate.", "A shell's centre is the mean energy of the middle 80% of its filled states, over all its element's atoms, and its marks are the means around their 10% and 90% points. Its count includes its share of the bonds, so a formally empty shell has one too.", "Energies are from the Fermi level, and states are counted down to −12 eV, or −17 for Zr 4d and Si 3p. A shell may have gaps between its marks, so its centre is a mean and needn't be a level. Weight in a distant band can pull a mark far out, and the centre too.", "Densities of states are of both spins, and are converged to about 5%, except beside narrow peaks and in dips. Those at the Fermi level are averaged over about 0.1 eV, so beside a steep edge they take in its tail.", "The rest of the states lies in shells that aren't named, such as most elements' outer s, or in no orbital, as between the atoms. Most metals' empty p shells aren't projected on, so their neighbours' counts and shares take in part of that weight.", "The remaining notes are on the crystal's structure and ground state.", "r²SCAN puts the magnetic metals Cr, Fe and Co too low in energy beside many of their compounds, so one that has been made can seem unstable, most of all where that element is among its competing phases.", "r²SCAN can give a metal moments that are too large, or that the real one lacks, and can choose the wrong order."], "structure": {"cell": {"a": 3.812, "c": 9.282}, "sites": [["Zr", "2g", 0, 0.5, 0.2499], ["Co", "1a", 0, 0, 0], ["Ni", "1b", 0.5, 0.5, 0], ["Ni", "2g", 0, 0.5, 0.6269], ["Si", "1c", 0.5, 0.5, 0.5], ["Si", "1d", 0, 0, 0.5], ["Si", "2g", 0, 0.5, 0.8666]], "relaxed_in": "r²SCAN", "starting_structure": "a calculated one from the Alexandria database"}, "values": {"filled_shells": {"Zr 4d": {"electrons_per_atom": 3.2, "centre_eV": -2.66, "lower_mark_eV": -7.1, "upper_mark_eV": -0.5}, "Co 3d": {"electrons_per_atom": 7.9, "centre_eV": -2.27, "lower_mark_eV": -4.2, "upper_mark_eV": -0.9}, "Ni 3d": {"electrons_per_atom": 8.9, "centre_eV": -2.9, "lower_mark_eV": -4.7, "upper_mark_eV": -1.4}, "Si 3p": {"electrons_per_atom": 3.0, "centre_eV": -4.25, "lower_mark_eV": -7.7, "upper_mark_eV": -1.3}}, "states_at_the_fermi_level_per_eV_per_atom": 0.3, "mean_states_per_eV_per_atom_in_ranges_from_the_fermi_level": {"−1.5 to 0 eV": 0.63, "−0.3 to 0 eV": 0.34, "0 to 0.3 eV": 0.3, "0 to 1.5 eV": 0.35}, "shares_at_the_fermi_level_percent": {"Zr 4d": 37, "Ni 3d": 23, "Si 3p": 17, "Co 3d": 14, "the rest": 10}, "states_at_the_fermi_level_per_eV_per_atom_of_its_element": {"Zr 4d": 0.55, "Co 3d": 0.4, "Ni 3d": 0.22, "Si 3p": 0.13}}, "ground_state": {"method": "r²SCAN", "program": "our DFT code", "energy_above_hull_meV_per_atom": 6, "magnetic_order": "antiferromagnetic"}, "notes_on_the_results": {"notes": ["Within 1.5 eV of the Fermi level the density of states, per eV and atom and averaged over about 0.1 eV, is highest (1.19) at the lower end of that range. Within 1.5 eV of the Fermi level it is lowest (0.19) at +1.30 eV."]}, "run_times": {"this_property": ["Our DFT code, r²SCAN single point with density of states (20 atoms, 7×7×7 k-mesh, 13×13×13 k-mesh for the density of states, spin-polarised): 1.7 min on 16 vCPUs (AMD EPYC)."]}}